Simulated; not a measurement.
{"formula": "MgCuAg", "space_group": "P4/nmm", "property": "electric field gradients and quadrupole couplings", "method": {"name": "r²SCAN", "program": "dft", "known_error": "In our tests on 74 crystals, 83 quadrupole couplings of various elements lay typically 10% from the measured ones, and within 25% four times in five, though small ones can be far off."}, "notes": ["The gradients are for atoms at rest. Vzz is the tensor's principal value of largest size. A coupling is the size of eQVzz/h, for the isotope's tabulated quadrupole moment Q (Stone, IAEA, INDC(NDS)-0833, 2021)."], "caution": "Some of these results are doubtful; see the notes after them.", "structure": {"origin_choice": 2, "cell": {"a": 3.096, "c": 9.893}, "sites": [["Mg", "2c", 0.25, 0.25, 0.2209], ["Cu", "2c", 0.25, 0.25, 0.9413], ["Ag", "2c", 0.25, 0.25, 0.5946]], "relaxed_in": "r²SCAN", "starting_structure": "a calculated one from the Alexandria database"}, "values": {"sites": {"Mg": {"Vzz_1e21_V_per_m2": -0.07, "asymmetry": 0.0, "isotope": "25Mg", "quadrupole_coupling_size_MHz": 0.317, "highest_NQR_line_MHz": 0.095}, "Cu": {"Vzz_1e21_V_per_m2": 1.84, "asymmetry": 0.0, "Vzz_axis": "along c (towards a neighbouring Mg)", "isotope": "63Cu", "quadrupole_coupling_size_MHz": 9.81, "highest_NQR_line_MHz": 4.91}, "Ag": {"Vzz_1e21_V_per_m2": -0.48, "asymmetry": 0.0}}}, "ground_state": {"method": "r²SCAN", "program": "dft", "energy_above_hull_meV_per_atom": 66, "magnetic_order": "none"}, "notes_on_the_results": {"notes": ["By Löwdin's projections, Cu's d orbitals hold 9.84 electrons, and dxy + dx²−y² − (dxz + dyz)/2 − dz² is 0.00, with z along the axis of Vzz. These counts move charge from anions to cations, so they compare only between sites with like neighbours, and to about 0.03 electron. A positive imbalance makes Vzz more positive, but uneven p orbitals, which aren't counted, often outweigh it.", "At Mg and Ag, a coarser mesh of k-points may change the gradient by up to a quarter, or by 0.04 × 10²¹ V/m² where it is small."]}, "run_times": {"this_property": ["r²SCAN single point with electric field gradients (6 atoms, 4,056 k-points): 13 s on 16 vCPUs (AMD EPYC).", "r²SCAN single point with electric field gradients (6 atoms, 1,936 k-points): 12 s on 4 vCPUs (AMD EPYC).", "r²SCAN single point (6 atoms, 968 k-points): 15 s on 4 vCPUs (AMD EPYC).", "Together these used 5.3 vCPU-minutes."]}}